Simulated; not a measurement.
{"material": "amorphous Si₀.₆Sr₀.₄O₁.₆ on GaN", "family": "amorphous insulators on GaN and silicon carbide", "design": {"channel": "GaN", "host": "Si", "guest": "Sr", "share": 0.4, "nitrogen": 0}, "what": "one periodic stack of amorphous Si₀.₆Sr₀.₄O₁.₆ and GaN(0001), with two interfaces", "formula": "Ga120Sr18H18N120O81Si27", "method": "Quenched from the melt with the learned potential PET-MAD, and partly relaxed in r²SCAN with the channel's inner planes held. The barriers use this stack's line-up, HSE06 edges for the channel, and dielectric-dependent PBE0 edges for the vibrating glass. The channel is two mirrored halves, whose backs are capped with hydrogen and face each other across a gap.", "check_against_measurements": {"summary": "Barriers for holes were compared with 18 photoemission values from three groups, mostly of simple oxides on GaN. A change of insulator within one group's values was 0.63 eV off, against 1.03 eV for predicting no change, but among the metal oxides alone it was hardly better than predicting no change. Barriers for electrons failed the same check (1.6 eV off, no better than no change), and oxynitrides, the interface's own dipole and the other properties are unchecked.", "properties": {"barrier for holes": {"bar": "missed, with an error in a change of 0.63 eV, where 0.5 was allowed and predicting no change gives 1.03", "least_change_taken_as_resolved": "0.65 eV"}}, "failed": {"barrier for electrons": "an error in a change of 1.63 eV, against a bar of 0.50 and 1.60 for predicting no change"}}, "known_limit": "Against 12 measured cases on GaN and SiC, ten of this method's conduction edges were within about 0.8 eV, as often high as low. MgO's was about 3 eV too low, and that of an oxide of Al and Ti 1.5 eV too high. So a change in the barrier for electrons between insulators was no better than predicting none.", "caveats": ["By our own rule, a cell is partly crystallised if its cations' strongest Bragg peak is over half a perfect crystal's. Glassy ones have 0.15 to 0.4 of it, and some lie between.", "The hybrid's gaps of these glasses can miss those of real films by about 2 eV either way. Silica's is 9.9 eV against a measured 8.9 (Afanas'ev and Stesmans, 2000), and MgO's barriers on GaN are 2.3 eV for holes and 0.1 for electrons, against a measured 1.2 and 2.8 (Supardan and colleagues, 2019)."], "against_photoemission": "This very pair wasn't compared. In the check's SiO₂ on GaN, the barrier for holes is within 0.1 eV of the median of 2 series of measurements (whose values span 1.2 eV). This design may miss by another amount.", "quench_ps": 13.8, "partly_crystallised": false, "strongest_bragg_peak_of_the_cations": 0.234, "barriers_ev": {"electrons": 2.928, "holes": 1.634}, "r2scan_gap_at_one_k_point_ev": 1.6, "largest_force_left_ev_angstrom": 0.083, "structure_from_learned_potential": {"lattice_angstrom": [[9.567, 5.524, 0.0], [-9.567, 5.524, 0.0], [0.0, 0.0, 49.215]], "sites_fractional": [["Ga", 0.0006, 0.498, 0.5715], ["Ga", 0.1574, 0.8271, 0.572], ["Ga", 0.0028, 0.0042, 0.5686], ["Ga", 0.1729, 0.3372, 0.5679], ["Ga", 0.333, 0.6673, 0.5733], ["Ga", 0.3336, 0.1649, 0.5664], ["Ga", 0.4965, 0.5006, 0.5692], ["Ga", 0.6656, 0.8341, 0.5702], ["Ga", 0.4973, 0.9985, 0.571], ["Ga", 0.6595, 0.3295, 0.5722], ["Ga", 0.8292, 0.6653, 0.5693], ["Ga", 0.838, 0.1719, 0.5712], ["N", 0.1634, 0.6659, 0.5582], ["N", 0.327, 0.993, 0.5575], ["N", 0.1683, 0.1663, 0.5549], ["N", 0.3354, 0.5058, 0.5562], ["N", 0.5016, 0.8364, 0.5577], ["N", 0.4985, 0.3341, 0.5565], ["N", 0.6671, 0.669, 0.5566], ["N", 0.8332, 0.0022, 0.5582], ["N", 0.6673, 0.1669, 0.5583], ["N", 0.8289, 0.4974, 0.5591], ["N", 0.9947, 0.8325, 0.5573], ["N", 0.0033, 0.3342, 0.5568], ["Ga", 0.1668, 0.6664, 0.5184], ["Ga", 0.3322, 0.9977, 0.5175], ["Ga", 0.1668, 0.1668, 0.5161], ["Ga", 0.334, 0.5018, 0.5172], ["Ga", 0.4996, 0.8332, 0.518], ["Ga", 0.5007, 0.3342, 0.517], ["Ga", 0.667, 0.6674, 0.5171], ["Ga", 0.8328, 0.0004, 0.5178], ["Ga", 0.6668, 0.1666, 0.5182], ["Ga", 0.8327, 0.4991, 0.5182], ["Ga", 0.9998, 0.8332, 0.5174], ["Ga", 0.0003, 0.3335, 0.5174], ["N", 0.0, 0.5, 0.5043], ["N", 0.1667, 0.8333, 0.5043], ["N", 0.0, 0.0, 0.5043], ["N", 0.1667, 0.3333, 0.5043], ["N", 0.3333, 0.6667, 0.5043], ["N", 0.3333, 0.1667, 0.5043], ["N", 0.5, 0.5, 0.5043], ["N", 0.6667, 0.8333, 0.5043], ["N", 0.5, 0.0, 0.5043], ["N", 0.6667, 0.3333, 0.5043], ["N", 0.8333, 0.6667, 0.5043], ["N", 0.8333, 0.1667, 0.5043], ["Ga", 0.0, 0.5, 0.4646], ["Ga", 0.1667, 0.8333, 0.4646], ["Ga", 0.0, 0.0, 0.4646], ["Ga", 0.1667, 0.3333, 0.4646], ["Ga", 0.3333, 0.6667, 0.4646], ["Ga", 0.3333, 0.1667, 0.4646], ["Ga", 0.5, 0.5, 0.4646], ["Ga", 0.6667, 0.8333, 0.4646], ["Ga", 0.5, 0.0, 0.4646], ["Ga", 0.6667, 0.3333, 0.4646], ["Ga", 0.8333, 0.6667, 0.4646], ["Ga", 0.8333, 0.1667, 0.4646], ["N", 0.1667, 0.6667, 0.4515], ["N", 0.3333, 1.0, 0.4515], ["N", 0.1667, 0.1667, 0.4515], ["N", 0.3333, 0.5, 0.4515], ["N", 0.5, 0.8333, 0.4515], ["N", 0.5, 0.3333, 0.4515], ["N", 0.6667, 0.6667, 0.4515], ["N", 0.8333, 1.0, 0.4515], ["N", 0.6667, 0.1667, 0.4515], ["N", 0.8333, 0.5, 0.4515], ["N", 0.0, 0.8333, 0.4515], ["N", 1.0, 0.3333, 0.4515], ["Ga", 0.1667, 0.6667, 0.4118], ["Ga", 0.3333, 1.0, 0.4118], ["Ga", 0.1667, 0.1667, 0.4118], ["Ga", 0.3333, 0.5, 0.4118], ["Ga", 0.5, 0.8333, 0.4118], ["Ga", 0.5, 0.3333, 0.4118], ["Ga", 0.6667, 0.6667, 0.4118], ["Ga", 0.8333, 1.0, 0.4118], ["Ga", 0.6667, 0.1667, 0.4118], ["Ga", 0.8333, 0.5, 0.4118], ["Ga", 0.0, 0.8333, 0.4118], ["Ga", 1.0, 0.3333, 0.4118], ["N", 0.0, 0.5, 0.3988], ["N", 0.1667, 0.8333, 0.3988], ["N", 0.0, 0.0, 0.3988], ["N", 0.1667, 0.3333, 0.3988], ["N", 0.3333, 0.6667, 0.3988], ["N", 0.3333, 0.1667, 0.3988], ["N", 0.5, 0.5, 0.3988], ["N", 0.6667, 0.8333, 0.3988], ["N", 0.5, 0.0, 0.3988], ["N", 0.6667, 0.3333, 0.3988], ["N", 0.8333, 0.6667, 0.3988], ["N", 0.8333, 0.1667, 0.3988], ["Ga", 0.0, 0.5, 0.359], ["Ga", 0.1667, 0.8333, 0.359], ["Ga", 0.0, 0.0, 0.359], ["Ga", 0.1667, 0.3333, 0.359], ["Ga", 0.3333, 0.6667, 0.359], ["Ga", 0.3333, 0.1667, 0.359], ["Ga", 0.5, 0.5, 0.359], ["Ga", 0.6667, 0.8333, 0.359], ["Ga", 0.5, 0.0, 0.359], ["Ga", 0.6667, 0.3333, 0.359], ["Ga", 0.8333, 0.6667, 0.359], ["Ga", 0.8333, 0.1667, 0.359], ["N", 0.1667, 0.6667, 0.346], ["N", 0.3333, 1.0, 0.346], ["N", 0.1667, 0.1667, 0.346], ["N", 0.3333, 0.5, 0.346], ["N", 0.5, 0.8333, 0.346], ["N", 0.5, 0.3333, 0.346], ["N", 0.6667, 0.6667, 0.346], ["N", 0.8333, 1.0, 0.346], ["N", 0.6667, 0.1667, 0.346], ["N", 0.8333, 0.5, 0.346], ["N", 0.0, 0.8333, 0.346], ["N", 1.0, 0.3333, 0.346], ["H", 0.3333, 1.0, 0.3253], ["H", 0.1667, 0.1667, 0.3253], ["H", 0.3333, 0.5, 0.3253], ["H", 0.5, 0.8333, 0.3253], ["H", 0.6667, 0.6667, 0.3253], ["H", 0.6667, 0.1667, 0.3253], ["H", 0.8333, 0.5, 0.3253], ["H", 0.0, 0.8333, 0.3253], ["H", 1.0, 0.3333, 0.3253], ["Ga", 0.9957, 0.4954, 0.0004], ["Ga", 0.1677, 0.8329, 0.9995], ["Ga", 0.0044, 0.0018, 0.9992], ["Ga", 0.1704, 0.3365, 0.0025], ["Ga", 0.3375, 0.6673, 0.9984], ["Ga", 0.3328, 0.1632, 0.9992], ["Ga", 0.5085, 0.4995, 0.0007], ["Ga", 0.6648, 0.8322, 0.0018], ["Ga", 0.4995, 0.9984, 0.0002], ["Ga", 0.6643, 0.3288, 0.999], ["Ga", 0.8347, 0.6795, 0.001], ["Ga", 0.8356, 0.1635, 0.9997], ["N", 0.1652, 0.6622, 0.0109], ["N", 0.3336, 0.9983, 0.0132], ["N", 0.1692, 0.1684, 0.0132], ["N", 0.3413, 0.5035, 0.0125], ["N", 0.4972, 0.8323, 0.0142], ["N", 0.499, 0.3267, 0.0129], ["N", 0.6656, 0.6682, 0.0151], ["N", 0.8368, 0.9987, 0.0127], ["N", 0.6694, 0.1647, 0.0126], ["N", 0.8313, 0.5035, 0.0109], ["N", 0.0044, 0.8368, 0.0137], ["N", 0.9982, 0.3331, 0.0139], ["Ga", 0.1672, 0.6665, 0.052], ["Ga", 0.3336, 1.0, 0.0526], ["Ga", 0.1672, 0.1662, 0.0527], ["Ga", 0.3354, 0.5017, 0.0525], ["Ga", 0.4993, 0.8332, 0.053], ["Ga", 0.4995, 0.3318, 0.0526], ["Ga", 0.6663, 0.6669, 0.0537], ["Ga", 0.8343, 0.9999, 0.0525], ["Ga", 0.667, 0.166, 0.0524], ["Ga", 0.8327, 0.5004, 0.0521], ["Ga", 0.0009, 0.8343, 0.0529], ["Ga", 0.9992, 0.3329, 0.0532], ["N", 0.0, 0.5, 0.0658], ["N", 0.1667, 0.8333, 0.0658], ["N", 0.0, 0.0, 0.0658], ["N", 0.1667, 0.3333, 0.0658], ["N", 0.3333, 0.6667, 0.0658], ["N", 0.3333, 0.1667, 0.0658], ["N", 0.5, 0.5, 0.0658], ["N", 0.6667, 0.8333, 0.0658], ["N", 0.5, 0.0, 0.0658], ["N", 0.6667, 0.3333, 0.0658], ["N", 0.8333, 0.6667, 0.0658], ["N", 0.8333, 0.1667, 0.0658], ["Ga", 0.0, 0.5, 0.1055], ["Ga", 0.1667, 0.8333, 0.1055], ["Ga", 0.0, 0.0, 0.1055], ["Ga", 0.1667, 0.3333, 0.1055], ["Ga", 0.3333, 0.6667, 0.1055], ["Ga", 0.3333, 0.1667, 0.1055], ["Ga", 0.5, 0.5, 0.1055], ["Ga", 0.6667, 0.8333, 0.1055], ["Ga", 0.5, 0.0, 0.1055], ["Ga", 0.6667, 0.3333, 0.1055], ["Ga", 0.8333, 0.6667, 0.1055], ["Ga", 0.8333, 0.1667, 0.1055], ["N", 0.1667, 0.6667, 0.1186], ["N", 0.3333, 1.0, 0.1186], ["N", 0.1667, 0.1667, 0.1186], ["N", 0.3333, 0.5, 0.1186], ["N", 0.5, 0.8333, 0.1186], ["N", 0.5, 0.3333, 0.1186], ["N", 0.6667, 0.6667, 0.1186], ["N", 0.8333, 1.0, 0.1186], ["N", 0.6667, 0.1667, 0.1186], ["N", 0.8333, 0.5, 0.1186], ["N", 0.0, 0.8333, 0.1186], ["N", 1.0, 0.3333, 0.1186], ["Ga", 0.1667, 0.6667, 0.1583], ["Ga", 0.3333, 1.0, 0.1583], ["Ga", 0.1667, 0.1667, 0.1583], ["Ga", 0.3333, 0.5, 0.1583], ["Ga", 0.5, 0.8333, 0.1583], ["Ga", 0.5, 0.3333, 0.1583], ["Ga", 0.6667, 0.6667, 0.1583], ["Ga", 0.8333, 1.0, 0.1583], ["Ga", 0.6667, 0.1667, 0.1583], ["Ga", 0.8333, 0.5, 0.1583], ["Ga", 0.0, 0.8333, 0.1583], ["Ga", 1.0, 0.3333, 0.1583], ["N", 0.0, 0.5, 0.1713], ["N", 0.1667, 0.8333, 0.1713], ["N", 0.0, 0.0, 0.1713], ["N", 0.1667, 0.3333, 0.1713], ["N", 0.3333, 0.6667, 0.1713], ["N", 0.3333, 0.1667, 0.1713], ["N", 0.5, 0.5, 0.1713], ["N", 0.6667, 0.8333, 0.1713], ["N", 0.5, 0.0, 0.1713], ["N", 0.6667, 0.3333, 0.1713], ["N", 0.8333, 0.6667, 0.1713], ["N", 0.8333, 0.1667, 0.1713], ["Ga", 0.0, 0.5, 0.2111], ["Ga", 0.1667, 0.8333, 0.2111], ["Ga", 0.0, 0.0, 0.2111], ["Ga", 0.1667, 0.3333, 0.2111], ["Ga", 0.3333, 0.6667, 0.2111], ["Ga", 0.3333, 0.1667, 0.2111], ["Ga", 0.5, 0.5, 0.2111], ["Ga", 0.6667, 0.8333, 0.2111], ["Ga", 0.5, 0.0, 0.2111], ["Ga", 0.6667, 0.3333, 0.2111], ["Ga", 0.8333, 0.6667, 0.2111], ["Ga", 0.8333, 0.1667, 0.2111], ["N", 0.1667, 0.6667, 0.2241], ["N", 0.3333, 1.0, 0.2241], ["N", 0.1667, 0.1667, 0.2241], ["N", 0.3333, 0.5, 0.2241], ["N", 0.5, 0.8333, 0.2241], ["N", 0.5, 0.3333, 0.2241], ["N", 0.6667, 0.6667, 0.2241], ["N", 0.8333, 1.0, 0.2241], ["N", 0.6667, 0.1667, 0.2241], ["N", 0.8333, 0.5, 0.2241], ["N", 0.0, 0.8333, 0.2241], ["N", 1.0, 0.3333, 0.2241], ["H", 0.3333, 1.0, 0.2448], ["H", 0.1667, 0.1667, 0.2448], ["H", 0.3333, 0.5, 0.2448], ["H", 0.5, 0.8333, 0.2448], ["H", 0.6667, 0.6667, 0.2448], ["H", 0.6667, 0.1667, 0.2448], ["H", 0.8333, 0.5, 0.2448], ["H", 0.0, 0.8333, 0.2448], ["H", 1.0, 0.3333, 0.2448], ["Sr", 0.435, 0.8216, 0.6442], ["O", 0.8213, 0.0008, 0.8829], ["Si", 0.5375, 0.5091, 0.9], ["O", 0.7889, 0.3249, 0.914], ["Si", 0.1928, 0.1787, 0.615], ["O", 0.076, 0.419, 0.7913], ["O", 0.9756, 0.4657, 0.6077], ["Si", 0.7407, 0.0372, 0.7687], ["O", 0.4938, 0.9802, 0.9628], ["O", 0.3575, 0.7809, 0.7853], ["O", 0.6818, 0.8192, 0.6088], ["O", 0.7944, 0.4566, 0.7098], ["Sr", 0.0797, 0.7875, 0.8865], ["Si", 0.9294, 0.1417, 0.8658], ["Sr", 0.7862, 0.649, 0.682], ["Sr", 0.2469, 0.6015, 0.9127], ["Si", 0.3748, 0.9286, 0.8593], ["O", 0.8975, 0.7132, 0.8544], ["Si", 0.4548, 0.92, 0.8019], ["O", 0.6792, 0.2969, 0.9622], ["O", 0.2036, 0.7703, 0.737], ["O", 0.465, 0.8995, 0.8353], ["Sr", 0.1715, 0.3176, 0.8276], ["O", 0.812, 0.6751, 0.6133], ["O", 0.8116, 0.7371, 0.9665], ["O", 0.9061, 0.2919, 0.7073], ["O", 0.4749, 0.0139, 0.6083], ["Sr", 0.4993, 0.1363, 0.9219], ["O", 0.1556, 0.8496, 0.9627], ["O", 0.9653, 0.8666, 0.6498], ["O", 0.809, 0.5448, 0.9393], ["O", 0.1747, 0.9993, 0.9181], ["Si", 0.9257, 0.3338, 0.6274], ["O", 0.4237, 0.4499, 0.8268], ["Sr", 0.4916, 0.2774, 0.8419], ["O", 0.1815, 0.1917, 0.6483], ["O", 0.0538, 0.3296, 0.9201], ["O", 0.4643, 0.0812, 0.8723], ["Si", 0.0137, 0.2352, 0.7137], ["O", 0.5702, 0.4924, 0.9664], ["Si", 0.6501, 0.6655, 0.6197], ["O", 0.9746, 0.6406, 0.6513], ["O", 0.6357, 0.558, 0.873], ["Si", 0.0162, 0.3185, 0.951], ["O", 0.6105, 0.6601, 0.6521], ["O", 0.2531, 0.1489, 0.8196], ["O", 0.8359, 0.2088, 0.7672], ["O", 0.0382, 0.014, 0.9617], ["O", 0.7396, 0.8034, 0.7125], ["O", 0.5819, 0.5826, 0.7819], ["Sr", 0.0592, 0.0302, 0.7609], ["Sr", 0.2119, 0.0129, 0.675], ["O", 0.3135, 0.1325, 0.9618], ["Si", 0.808, 0.4007, 0.9432], ["O", 0.3891, 0.027, 0.8019], ["O", 0.1386, 0.2876, 0.6921], ["O", 0.0965, 0.8053, 0.608], ["Si", 0.5691, 0.5723, 0.8144], ["Si", 0.0885, 0.6856, 0.6764], ["O", 0.0634, 0.5489, 0.6937], ["O", 0.0771, 0.2877, 0.7444], ["O", 0.314, 0.7997, 0.8802], ["O", 0.1012, 0.8959, 0.7981], ["Si", 0.1846, 0.336, 0.6604], ["Si", 0.9731, 0.7562, 0.6294], ["Sr", 0.8597, 0.0132, 0.6409], ["O", 0.7083, 0.9986, 0.6825], ["O", 0.8121, 0.3061, 0.6497], ["Si", 0.2378, 0.9992, 0.8152], ["O", 0.0452, 0.0476, 0.6055], ["Si", 0.7035, 0.602, 0.949], ["O", 0.778, 0.4308, 0.8655], ["Si", 0.7617, 0.5635, 0.8544], ["Si", 0.7532, 0.9529, 0.7102], ["O", 0.8841, 0.1732, 0.9625], ["Si", 0.0988, 0.8247, 0.7285], ["Sr", 0.1038, 0.6765, 0.7821], ["O", 0.8892, 0.2695, 0.8699], ["O", 0.5389, 0.5269, 0.6053], ["Sr", 0.8704, 0.882, 0.8215], ["O", 0.3419, 0.4611, 0.6603], ["O", 0.3475, 0.681, 0.6085], ["O", 0.8312, 0.9671, 0.7764], ["O", 0.9235, 0.11, 0.8336], ["O", 0.9607, 0.4377, 0.9593], ["O", 0.4884, 0.3491, 0.9071], ["O", 0.1753, 0.9924, 0.7238], ["Si", 0.8811, 0.3948, 0.8848], ["O", 0.6019, 0.29, 0.6079], ["O", 0.6484, 0.6375, 0.9213], ["Sr", 0.8242, 0.9584, 0.9313], ["O", 0.868, 0.1886, 0.6086], ["O", 0.6416, 0.8514, 0.9655], ["O", 0.3236, 0.1478, 0.6078], ["O", 0.6102, 0.0037, 0.7885], ["O", 0.9677, 0.7669, 0.7493], ["O", 0.9255, 0.0668, 0.7148], ["Sr", 0.6654, 0.2083, 0.6835], ["Si", 0.9924, 0.3441, 0.7649], ["O", 0.0181, 0.5405, 0.8918], ["O", 0.0619, 0.3439, 0.645], ["Sr", 0.4075, 0.7579, 0.7348], ["O", 0.3629, 0.7001, 0.9609], ["O", 0.2403, 0.8034, 0.6684], ["O", 0.6292, 0.7227, 0.8292], ["O", 0.533, 0.8604, 0.9193], ["O", 0.4554, 0.132, 0.6533], ["O", 0.0945, 0.209, 0.8734], ["O", 0.5461, 0.5188, 0.6983], ["Si", 0.479, 0.5797, 0.6775], ["O", 0.0302, 0.7617, 0.6978], ["Sr", 0.7058, 0.6152, 0.7437], ["Si", 0.5047, 0.8459, 0.9511], ["Si", 0.4758, 0.1514, 0.621], ["O", 0.6717, 0.9803, 0.737], ["O", 0.4418, 0.6933, 0.6884], ["Sr", 0.5716, 0.7972, 0.8712], ["Sr", 0.2306, 0.2595, 0.9122], ["Si", 0.934, 0.4511, 0.7142], ["O", 0.9819, 0.4667, 0.7465], ["Si", 0.1684, 0.9928, 0.9507], ["O", 0.1629, 0.3673, 0.9664], ["O", 0.2259, 0.325, 0.6028], ["O", 0.6863, 0.5149, 0.8244], ["O", 0.4048, 0.5309, 0.8961], ["O", 0.234, 0.919, 0.8443]]}, "structure_after_r2scan": {"lattice_angstrom": [[9.567, 5.524, 0.0], [-9.567, 5.524, 0.0], [0.0, 0.0, 49.215]], "sites_fractional": [["Ga", 0.0006, 0.4954, 0.5718], ["Ga", 0.1575, 0.8258, 0.5716], ["Ga", 0.0034, 0.0032, 0.5687], ["Ga", 0.1737, 0.3356, 0.5681], ["Ga", 0.3335, 0.666, 0.5732], ["Ga", 0.334, 0.1635, 0.5665], ["Ga", 0.4966, 0.4989, 0.5693], ["Ga", 0.6658, 0.8325, 0.5701], ["Ga", 0.498, 0.9973, 0.5709], ["Ga", 0.6599, 0.328, 0.5721], ["Ga", 0.8296, 0.6644, 0.5695], ["Ga", 0.8385, 0.1699, 0.5708], ["N", 0.1634, 0.664, 0.5583], ["N", 0.3276, 0.9921, 0.5575], ["N", 0.1689, 0.165, 0.5549], ["N", 0.3358, 0.504, 0.5562], ["N", 0.5022, 0.8353, 0.5577], ["N", 0.4987, 0.3326, 0.5565], ["N", 0.6673, 0.6675, 0.5566], ["N", 0.8338, 0.0002, 0.558], ["N", 0.668, 0.1659, 0.5581], ["N", 0.8296, 0.4964, 0.5593], ["N", 0.9949, 0.8315, 0.5572], ["N", 0.0043, 0.333, 0.5567], ["Ga", 0.1667, 0.666, 0.5185], ["Ga", 0.3323, 0.9976, 0.5175], ["Ga", 0.1669, 0.1668, 0.5161], ["Ga", 0.334, 0.5016, 0.5173], ["Ga", 0.4998, 0.8332, 0.518], ["Ga", 0.5006, 0.3341, 0.5171], ["Ga", 0.667, 0.6672, 0.5171], ["Ga", 0.8329, 0.0001, 0.5178], ["Ga", 0.6668, 0.1665, 0.5182], ["Ga", 0.8329, 0.499, 0.5183], ["Ga", 0.9997, 0.8331, 0.5174], ["Ga", 0.0006, 0.3336, 0.5174], ["N", 0.0, 0.5, 0.5043], ["N", 0.1667, 0.8333, 0.5043], ["N", 0.0, 0.0, 0.5043], ["N", 0.1667, 0.3333, 0.5043], ["N", 0.3333, 0.6667, 0.5043], ["N", 0.3333, 0.1667, 0.5043], ["N", 0.5, 0.5, 0.5043], ["N", 0.6667, 0.8333, 0.5043], ["N", 0.5, 0.0, 0.5043], ["N", 0.6667, 0.3333, 0.5043], ["N", 0.8333, 0.6667, 0.5043], ["N", 0.8333, 0.1667, 0.5043], ["Ga", 0.0, 0.5, 0.4646], ["Ga", 0.1667, 0.8333, 0.4646], ["Ga", 0.0, 0.0, 0.4646], ["Ga", 0.1667, 0.3333, 0.4646], ["Ga", 0.3333, 0.6667, 0.4646], ["Ga", 0.3333, 0.1667, 0.4646], ["Ga", 0.5, 0.5, 0.4646], ["Ga", 0.6667, 0.8333, 0.4646], ["Ga", 0.5, 0.0, 0.4646], ["Ga", 0.6667, 0.3333, 0.4646], ["Ga", 0.8333, 0.6667, 0.4646], ["Ga", 0.8333, 0.1667, 0.4646], ["N", 0.1667, 0.6667, 0.4515], ["N", 0.3333, 1.0, 0.4515], ["N", 0.1667, 0.1667, 0.4515], ["N", 0.3333, 0.5, 0.4515], ["N", 0.5, 0.8333, 0.4515], ["N", 0.5, 0.3333, 0.4515], ["N", 0.6667, 0.6667, 0.4515], ["N", 0.8333, 1.0, 0.4515], ["N", 0.6667, 0.1667, 0.4515], ["N", 0.8333, 0.5, 0.4515], ["N", 0.0, 0.8333, 0.4515], ["N", 1.0, 0.3333, 0.4515], ["Ga", 0.1667, 0.6667, 0.4118], ["Ga", 0.3333, 1.0, 0.4118], ["Ga", 0.1667, 0.1667, 0.4118], ["Ga", 0.3333, 0.5, 0.4118], ["Ga", 0.5, 0.8333, 0.4118], ["Ga", 0.5, 0.3333, 0.4118], ["Ga", 0.6667, 0.6667, 0.4118], ["Ga", 0.8333, 1.0, 0.4118], ["Ga", 0.6667, 0.1667, 0.4118], ["Ga", 0.8333, 0.5, 0.4118], ["Ga", 0.0, 0.8333, 0.4118], ["Ga", 1.0, 0.3333, 0.4118], ["N", 0.0, 0.5, 0.3988], ["N", 0.1667, 0.8333, 0.3988], ["N", 0.0, 0.0, 0.3988], ["N", 0.1667, 0.3333, 0.3988], ["N", 0.3333, 0.6667, 0.3988], ["N", 0.3333, 0.1667, 0.3988], ["N", 0.5, 0.5, 0.3988], ["N", 0.6667, 0.8333, 0.3988], ["N", 0.5, 0.0, 0.3988], ["N", 0.6667, 0.3333, 0.3988], ["N", 0.8333, 0.6667, 0.3988], ["N", 0.8333, 0.1667, 0.3988], ["Ga", 0.0, 0.5, 0.359], ["Ga", 0.1667, 0.8333, 0.359], ["Ga", 0.0, 0.0, 0.359], ["Ga", 0.1667, 0.3333, 0.359], ["Ga", 0.3333, 0.6667, 0.359], ["Ga", 0.3333, 0.1667, 0.359], ["Ga", 0.5, 0.5, 0.359], ["Ga", 0.6667, 0.8333, 0.359], ["Ga", 0.5, 0.0, 0.359], ["Ga", 0.6667, 0.3333, 0.359], ["Ga", 0.8333, 0.6667, 0.359], ["Ga", 0.8333, 0.1667, 0.359], ["N", 0.1667, 0.6667, 0.346], ["N", 0.3333, 1.0, 0.346], ["N", 0.1667, 0.1667, 0.346], ["N", 0.3333, 0.5, 0.346], ["N", 0.5, 0.8333, 0.346], ["N", 0.5, 0.3333, 0.346], ["N", 0.6667, 0.6667, 0.346], ["N", 0.8333, 1.0, 0.346], ["N", 0.6667, 0.1667, 0.346], ["N", 0.8333, 0.5, 0.346], ["N", 0.0, 0.8333, 0.346], ["N", 1.0, 0.3333, 0.346], ["H", 0.3333, 1.0, 0.3253], ["H", 0.1667, 0.1667, 0.3253], ["H", 0.3333, 0.5, 0.3253], ["H", 0.5, 0.8333, 0.3253], ["H", 0.6667, 0.6667, 0.3253], ["H", 0.6667, 0.1667, 0.3253], ["H", 0.8333, 0.5, 0.3253], ["H", 0.0, 0.8333, 0.3253], ["H", 1.0, 0.3333, 0.3253], ["Ga", 0.9956, 0.4974, 0.0004], ["Ga", 0.1675, 0.8353, 0.9989], ["Ga", 0.0039, 0.0032, 0.9992], ["Ga", 0.1701, 0.3383, 0.002], ["Ga", 0.3379, 0.6694, 0.998], ["Ga", 0.3325, 0.1651, 0.999], ["Ga", 0.5082, 0.5011, 0.0004], ["Ga", 0.665, 0.8336, 0.0015], ["Ga", 0.4992, 0.9999, 0.0001], ["Ga", 0.6644, 0.3297, 0.9989], ["Ga", 0.8344, 0.6811, 0.0008], ["Ga", 0.8354, 0.1649, 0.9998], ["N", 0.1657, 0.6647, 0.0106], ["N", 0.3335, 1.0, 0.0131], ["N", 0.1692, 0.1704, 0.013], ["N", 0.341, 0.5051, 0.0123], ["N", 0.4973, 0.8338, 0.0141], ["N", 0.4994, 0.3287, 0.0126], ["N", 0.6654, 0.6695, 0.0149], ["N", 0.8367, 0.0002, 0.0127], ["N", 0.6693, 0.1661, 0.0126], ["N", 0.8313, 0.5049, 0.0108], ["N", 0.0043, 0.8382, 0.0135], ["N", 0.9982, 0.335, 0.0139], ["Ga", 0.1673, 0.667, 0.0518], ["Ga", 0.3335, 0.0001, 0.0524], ["Ga", 0.1671, 0.1666, 0.0526], ["Ga", 0.3354, 0.5019, 0.0523], ["Ga", 0.4993, 0.8334, 0.0529], ["Ga", 0.4994, 0.332, 0.0524], ["Ga", 0.6662, 0.6671, 0.0535], ["Ga", 0.8342, 0.0, 0.0525], ["Ga", 0.6669, 0.1661, 0.0524], ["Ga", 0.8326, 0.5007, 0.0521], ["Ga", 0.0009, 0.8344, 0.0527], ["Ga", 0.9992, 0.3331, 0.0532], ["N", 0.0, 0.5, 0.0658], ["N", 0.1667, 0.8333, 0.0658], ["N", 0.0, 0.0, 0.0658], ["N", 0.1667, 0.3333, 0.0658], ["N", 0.3333, 0.6667, 0.0658], ["N", 0.3333, 0.1667, 0.0658], ["N", 0.5, 0.5, 0.0658], ["N", 0.6667, 0.8333, 0.0658], ["N", 0.5, 0.0, 0.0658], ["N", 0.6667, 0.3333, 0.0658], ["N", 0.8333, 0.6667, 0.0658], ["N", 0.8333, 0.1667, 0.0658], ["Ga", 0.0, 0.5, 0.1055], ["Ga", 0.1667, 0.8333, 0.1055], ["Ga", 0.0, 0.0, 0.1055], ["Ga", 0.1667, 0.3333, 0.1055], ["Ga", 0.3333, 0.6667, 0.1055], ["Ga", 0.3333, 0.1667, 0.1055], ["Ga", 0.5, 0.5, 0.1055], ["Ga", 0.6667, 0.8333, 0.1055], ["Ga", 0.5, 0.0, 0.1055], ["Ga", 0.6667, 0.3333, 0.1055], ["Ga", 0.8333, 0.6667, 0.1055], ["Ga", 0.8333, 0.1667, 0.1055], ["N", 0.1667, 0.6667, 0.1186], ["N", 0.3333, 1.0, 0.1186], ["N", 0.1667, 0.1667, 0.1186], ["N", 0.3333, 0.5, 0.1186], ["N", 0.5, 0.8333, 0.1186], ["N", 0.5, 0.3333, 0.1186], ["N", 0.6667, 0.6667, 0.1186], ["N", 0.8333, 1.0, 0.1186], ["N", 0.6667, 0.1667, 0.1186], ["N", 0.8333, 0.5, 0.1186], ["N", 0.0, 0.8333, 0.1186], ["N", 1.0, 0.3333, 0.1186], ["Ga", 0.1667, 0.6667, 0.1583], ["Ga", 0.3333, 1.0, 0.1583], ["Ga", 0.1667, 0.1667, 0.1583], ["Ga", 0.3333, 0.5, 0.1583], ["Ga", 0.5, 0.8333, 0.1583], ["Ga", 0.5, 0.3333, 0.1583], ["Ga", 0.6667, 0.6667, 0.1583], ["Ga", 0.8333, 1.0, 0.1583], ["Ga", 0.6667, 0.1667, 0.1583], ["Ga", 0.8333, 0.5, 0.1583], ["Ga", 0.0, 0.8333, 0.1583], ["Ga", 1.0, 0.3333, 0.1583], ["N", 0.0, 0.5, 0.1713], ["N", 0.1667, 0.8333, 0.1713], ["N", 0.0, 0.0, 0.1713], ["N", 0.1667, 0.3333, 0.1713], ["N", 0.3333, 0.6667, 0.1713], ["N", 0.3333, 0.1667, 0.1713], ["N", 0.5, 0.5, 0.1713], ["N", 0.6667, 0.8333, 0.1713], ["N", 0.5, 0.0, 0.1713], ["N", 0.6667, 0.3333, 0.1713], ["N", 0.8333, 0.6667, 0.1713], ["N", 0.8333, 0.1667, 0.1713], ["Ga", 0.0, 0.5, 0.2111], ["Ga", 0.1667, 0.8333, 0.2111], ["Ga", 0.0, 0.0, 0.2111], ["Ga", 0.1667, 0.3333, 0.2111], ["Ga", 0.3333, 0.6667, 0.2111], ["Ga", 0.3333, 0.1667, 0.2111], ["Ga", 0.5, 0.5, 0.2111], ["Ga", 0.6667, 0.8333, 0.2111], ["Ga", 0.5, 0.0, 0.2111], ["Ga", 0.6667, 0.3333, 0.2111], ["Ga", 0.8333, 0.6667, 0.2111], ["Ga", 0.8333, 0.1667, 0.2111], ["N", 0.1667, 0.6667, 0.2241], ["N", 0.3333, 1.0, 0.2241], ["N", 0.1667, 0.1667, 0.2241], ["N", 0.3333, 0.5, 0.2241], ["N", 0.5, 0.8333, 0.2241], ["N", 0.5, 0.3333, 0.2241], ["N", 0.6667, 0.6667, 0.2241], ["N", 0.8333, 1.0, 0.2241], ["N", 0.6667, 0.1667, 0.2241], ["N", 0.8333, 0.5, 0.2241], ["N", 0.0, 0.8333, 0.2241], ["N", 1.0, 0.3333, 0.2241], ["H", 0.3333, 1.0, 0.2448], ["H", 0.1667, 0.1667, 0.2448], ["H", 0.3333, 0.5, 0.2448], ["H", 0.5, 0.8333, 0.2448], ["H", 0.6667, 0.6667, 0.2448], ["H", 0.6667, 0.1667, 0.2448], ["H", 0.8333, 0.5, 0.2448], ["H", 0.0, 0.8333, 0.2448], ["H", 1.0, 0.3333, 0.2448], ["Sr", 0.4408, 0.8143, 0.6445], ["O", 0.8262, 0.0152, 0.8822], ["Si", 0.5351, 0.5168, 0.8996], ["O", 0.7848, 0.3314, 0.9133], ["Si", 0.1952, 0.1758, 0.6152], ["O", 0.0706, 0.418, 0.7899], ["O", 0.9765, 0.4582, 0.6079], ["Si", 0.7405, 0.0351, 0.7681], ["O", 0.4939, 0.9837, 0.9626], ["O", 0.3549, 0.7709, 0.7875], ["O", 0.6816, 0.8168, 0.6088], ["O", 0.795, 0.4479, 0.7075], ["Sr", 0.0807, 0.7961, 0.8859], ["Si", 0.9313, 0.1565, 0.8648], ["Sr", 0.7889, 0.6438, 0.6817], ["Sr", 0.2428, 0.6072, 0.9128], ["Si", 0.3761, 0.9358, 0.8593], ["O", 0.8937, 0.7253, 0.8551], ["Si", 0.4529, 0.9167, 0.802], ["O", 0.6768, 0.3004, 0.9619], ["O", 0.2113, 0.7564, 0.7362], ["O", 0.4697, 0.9092, 0.8356], ["Sr", 0.1719, 0.321, 0.8247], ["O", 0.8121, 0.674, 0.6128], ["O", 0.8105, 0.7398, 0.9664], ["O", 0.9048, 0.2817, 0.7061], ["O", 0.477, 0.0109, 0.6082], ["Sr", 0.4961, 0.1406, 0.922], ["O", 0.1558, 0.8549, 0.9621], ["O", 0.9663, 0.8613, 0.6496], ["O", 0.8064, 0.5484, 0.9392], ["O", 0.1714, 0.0059, 0.9177], ["Si", 0.9263, 0.3246, 0.6273], ["O", 0.4234, 0.4616, 0.825], ["Sr", 0.4854, 0.2942, 0.8455], ["O", 0.1871, 0.189, 0.6485], ["O", 0.0476, 0.3301, 0.9198], ["O", 0.4613, 0.0887, 0.8723], ["Si", 0.0131, 0.2275, 0.7134], ["O", 0.5653, 0.4982, 0.9655], ["Si", 0.6498, 0.6632, 0.6198], ["O", 0.9716, 0.6327, 0.6502], ["O", 0.6283, 0.5649, 0.8719], ["Si", 0.0132, 0.3215, 0.9508], ["O", 0.6111, 0.6577, 0.6522], ["O", 0.2606, 0.1532, 0.8202], ["O", 0.8284, 0.207, 0.766], ["O", 0.0361, 0.0175, 0.9616], ["O", 0.7447, 0.7958, 0.7133], ["O", 0.582, 0.5985, 0.7805], ["Sr", 0.0553, 0.0135, 0.7583], ["Sr", 0.2145, 0.0038, 0.6742], ["O", 0.3125, 0.1366, 0.9615], ["Si", 0.8054, 0.4045, 0.9428], ["O", 0.3837, 0.0196, 0.8001], ["O", 0.1413, 0.2829, 0.6924], ["O", 0.0947, 0.7995, 0.6073], ["Si", 0.5691, 0.5859, 0.8131], ["Si", 0.0894, 0.6754, 0.6747], ["O", 0.0632, 0.536, 0.6911], ["O", 0.0718, 0.2794, 0.7442], ["O", 0.3162, 0.807, 0.8803], ["O", 0.099, 0.9003, 0.7981], ["Si", 0.1867, 0.3311, 0.6608], ["Si", 0.9726, 0.7511, 0.629], ["Sr", 0.8607, 0.0103, 0.6413], ["O", 0.709, 0.9867, 0.6822], ["O", 0.8091, 0.2886, 0.6492], ["Si", 0.2392, 0.0016, 0.8147], ["O", 0.0479, 0.0445, 0.6056], ["Si", 0.7017, 0.6065, 0.9487], ["O", 0.7759, 0.4425, 0.8649], ["Si", 0.7587, 0.575, 0.8539], ["Si", 0.755, 0.9437, 0.7101], ["O", 0.8815, 0.1766, 0.9625], ["Si", 0.1083, 0.8125, 0.7275], ["Sr", 0.1049, 0.6725, 0.7819], ["O", 0.8882, 0.2818, 0.8691], ["O", 0.5397, 0.5247, 0.6052], ["Sr", 0.8732, 0.8951, 0.8219], ["O", 0.3426, 0.4594, 0.6604], ["O", 0.3523, 0.6766, 0.6084], ["O", 0.8373, 0.9727, 0.7762], ["O", 0.9224, 0.123, 0.8326], ["O", 0.9577, 0.4405, 0.9588], ["O", 0.486, 0.3552, 0.9055], ["O", 0.1853, 0.9802, 0.7228], ["Si", 0.8773, 0.4045, 0.8843], ["O", 0.6029, 0.2874, 0.6077], ["O", 0.65, 0.643, 0.9206], ["Sr", 0.8237, 0.9677, 0.9305], ["O", 0.8719, 0.1822, 0.6079], ["O", 0.6435, 0.8558, 0.9652], ["O", 0.3256, 0.1444, 0.6077], ["O", 0.6056, 0.9954, 0.7871], ["O", 0.9765, 0.7566, 0.7483], ["O", 0.9283, 0.0588, 0.7138], ["Sr", 0.6625, 0.1971, 0.6838], ["Si", 0.987, 0.3396, 0.7637], ["O", 0.0144, 0.5492, 0.892], ["O", 0.0624, 0.3347, 0.6449], ["Sr", 0.4174, 0.7422, 0.7382], ["O", 0.3649, 0.7043, 0.9605], ["O", 0.2393, 0.7935, 0.6658], ["O", 0.6289, 0.7357, 0.8281], ["O", 0.5382, 0.869, 0.9192], ["O", 0.457, 0.129, 0.6532], ["O", 0.098, 0.2261, 0.8717], ["O", 0.5482, 0.5108, 0.6978], ["Si", 0.4807, 0.575, 0.678], ["O", 0.0355, 0.7505, 0.697], ["Sr", 0.7088, 0.604, 0.7438], ["Si", 0.5068, 0.8508, 0.9509], ["Si", 0.478, 0.1483, 0.621], ["O", 0.675, 0.9744, 0.7365], ["O", 0.4459, 0.6887, 0.6896], ["Sr", 0.5743, 0.8068, 0.8708], ["Sr", 0.2266, 0.2649, 0.9111], ["Si", 0.9345, 0.4425, 0.7121], ["O", 0.9809, 0.461, 0.7444], ["Si", 0.1666, 0.998, 0.9503], ["O", 0.1603, 0.3707, 0.966], ["O", 0.2277, 0.3211, 0.6026], ["O", 0.6866, 0.5294, 0.8236], ["O", 0.4028, 0.5391, 0.8965], ["O", 0.2345, 0.92, 0.8437]]}, "definitions": "The barrier for holes is the channel's valence edge less the insulator's, and that for electrons is the insulator's conduction edge less the channel's. By our own rule, the glass's valence edge passes over one filled level for every 20 anions, which in oxides usually puts it 0.2 to 0.7 eV under the highest, and with nitrogen can put it further. Its conduction edge passes over up to as many empty levels that are spread over fewer than ten atoms.", "run_times": ["r²SCAN and HSE06 on the channel's crystal (4 atoms): 11 s on 16 vCPUs (Intel Xeon).", "melt, quench and vibrations of the glass with PET-MAD, 6 runs (112 atoms): 1,061 to 1,990 s each on 4 vCPUs (AMD EPYC, Intel Xeon).", "r²SCAN relaxation of the glass in the DFT code, 6 runs (112 atoms): 178 to 519 s each on 16 vCPUs (AMD EPYC, Intel Xeon).", "levels of the glass in the DFT code, once with HSE06 and twice with dielectric-dependent PBE0, 6 runs (112 atoms): 252 to 807 s each on 16 vCPUs (AMD EPYC).", "melt and quench of the insulator on the channel with PET-MAD, 10 runs (294 atoms): 1,393 to 2,003 s each on 16 vCPUs (AMD EPYC).", "r²SCAN relaxation of the stack in the DFT code, 10 runs (384 atoms): 543 to 762 s each on 16 vCPUs (AMD EPYC, Intel Xeon)."]}